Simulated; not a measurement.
{"formula": "InVO4", "space_group": "P2/c", "property": "band gap under pressure", "method": {"name": "r²SCAN, from cells of slightly less and more volume with the shape and atoms relaxed, at 0 K", "program": "dft", "known_error": "In our tests of r²SCAN on nine mostly stiff crystals without moments, the gap's dE/d ln V was on average 1.0 eV from the measured one and its dE/dP 7 meV per GPa, though a soft crystal's error per GPa can be many times that."}, "notes": ["The remaining notes are on the crystal's structure and ground state.", "A real form can lie above another if it is made at high pressure or temperature. DFT can also misrank two forms, as r²SCAN puts rutile above anatase, and hcp Co above bcc.", "The gap in r²SCAN is typically 20 to 30% too narrow, by our tests."], "caution": "Some of these results are doubtful; see the notes after them.", "values": {"gap_slope_with_pressure_meV_per_GPa": 9.4, "gap_slope_with_log_volume_eV": -1.66, "least_direct_gap_slope_with_log_volume_eV": -1.66, "hydrostatic_bulk_modulus_GPa": 176}, "measured": ["Measured on InVO4 (Cmcm): bulk modulus 69 GPa (powder, synchrotron X-ray diffraction in a diamond-anvil cell).", "Measured on InVO4 (CrVO4-type, Cmcm): bulk modulus 69 GPa.", "Measured on InVO4 (phase II): pressure slope of the gap 13.5 meV/GPa (optical absorption)."], "structure": {"cell": {"a": 4.737, "b": 5.631, "c": 4.942, "beta": 92.14}, "sites": [["In", "2e", 0, 0.2005, 0.25], ["V", "2f", 0.5, 0.681, 0.25], ["O", "4g", 0.2515, 0.1235, 0.6111], ["O", "4g", 0.2897, 0.4033, 0.0441]], "relaxed_in": "r²SCAN", "starting_structure": "a calculated one from the Materials Project"}, "ground_state": {"method": "r²SCAN", "program": "dft", "energy_above_hull_meV_per_atom": 57, "band_gap_eV": 1.98, "magnetic_order": "none"}, "notes_on_the_results": {"notes": ["With 2% less and more volume (steps of 0.02 in ln V), and the shape and atoms relaxed, the pressure changes by +3.67 and −3.37 GPa, which is a bulk modulus of 176 GPa. Each 1% of volume changes a by 0.22%, b by 0.53% and c by 0.24%, and the angles too.", "The r²SCAN gap changes by +34 meV when squeezed and by −33 meV when stretched, so dE/d ln V is −1.66 eV and dE/dP is 9.4 meV per GPa.", "The gap stays direct, so the least direct gap has nearly the same slope.", "In this method a strain lowers the structure's energy, so it is mechanically unstable, and these results are for it with its symmetry kept.", "The remaining notes are on the crystal's structure and ground state.", "The crystal lies 57 meV per atom above another structure of this formula, a measured one (COD 2106117) in space group Cmcm."]}, "run_times": {"this_property": ["r²SCAN relaxation in a fixed cell, 7 runs (12 atoms, 300 k-points): from 16 s (2 steps) to 52 s (4 steps) on 16 vCPUs (Intel Xeon), summing to 3.9 min.", "r²SCAN single point with band energies, 3 runs (12 atoms, 72 k-points): from 17 s (bands at 74 k-points) to 20 s (bands at 97 k-points) on 4 vCPUs (Intel Xeon), summing to 56 s.", "Together these used 66 vCPU-minutes."]}}